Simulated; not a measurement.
{"film": "amorphous In–Sb oxide (In:Sb = 5:1)", "atoms_in_a_cell": {"In": 50, "Sb": 10, "O": 100}, "method": "Plane-wave PAW calculations in our DFT code, on periodic amorphous cells of 52 to 72 metal atoms, which a learned potential quenched and r²SCAN relaxed. The other methods are single points there, and the nuclei are at rest. DD-PBE0 has 1/ε∞ of exact exchange, and HISS is a double range-separated hybrid. DD-RSH-CAM has Thomas and Fermi's range here, counting any filled outer d shells, which isn't fitted to ε(q) as the published method's is. In the gaps that share is 0.25 and that range 1.27 Å⁻¹, while for ε∞ DD-PBE0's share is 1.11 over r²SCAN's ε∞ of the cell. The structures are from the one k-point (¼, ¼, ¼), and the levels and masses from a 2×2×2 mesh that includes Γ. Permittivities are by perturbation theory, with the field on a shifted 2×2×2 mesh in r²SCAN, and at that one k-point in DD-PBE0, which lowered a hybrid's ε∞ by 1% in a cell of InGaZnO₄. The middle of the smooth cutoff is at 540 eV, or 510 in the hybrids and 570 in TASK, and the ageing's trials were at 330.", "film's_making": "The film is modelled by 6 cubic and periodic cells of 160 atoms, with no surface and no hydrogen of their own. They're fully oxidised (In at +3, Sb at +5), so no cation dopes them, and they have no carriers. A learned potential cooled each from a melt, at 30 K/ps from 1,900 to 700 K, at no pressure. Its cations began mixed at random, and cells so small can't show whether they would separate. 4 more of this film's cells were dropped for an O–O bond. r²SCAN relaxed the cells to zero pressure, though a cube keeps a shear stress, mostly of 1 to 2 GPa, and aged them: it put a vacancy (neutral, and +2) or a proton at each O, or a hydride beside each metal atom, relaxed, undid that and relaxed again, and kept forms that were over 0.04 eV lower with no O–O or metal–metal bond. A wider search can still find lower ones. A sputtered or ALD film isn't made so, and its structure may differ.", "definitions": "The gap is from the highest filled level to the lowest empty one. The former is a localised tail state, so it isn't a Tauc gap. An edge's zero is the electrostatic potential within 0.5 Å of the O nuclei, less the free atom's, as a mean. It depends on the PAW datasets, so only changes between films in one method mean anything. Those aren't band offsets, since the zero moves with O's neighbours, as a core level does. The mass is the mean of three at the conduction band's minimum, with no carriers. The ions' part is harmonic and at fixed strain, and one soft mode can raise it greatly, so a film's is its cells' median. A metal atom is bonded to each O within 2.65 Å for In and 2.55 Å for Sb. The number of atoms that a state is spread over is the inverse of the sum of their shares' squares. Bragg strength is the mean of the three largest |⟨exp(ik·r)⟩|², and crystal-like atoms are counted by Steinhardt's q₆, each for the more ordered of the cations and the anions. A cell that passed 0.35 or 25% was dropped.", "known_errors": "The following tests are of the same methods in amorphous In–Ga–Zn oxides, and not in this film. In one cell of InGaZnO₄, Γ alone gave gaps within 0.05 eV (1.1%) of this mesh's in r²SCAN, TASK, HSE06, PBE0, DD-RSH-CAM and G₀W₀, and finer meshes raised r²SCAN's ε∞ by 0.4%. G₀W₀'s gap there, at Γ, was 21% wider from HSE06 than from r²SCAN. Before any ageing, eight cells of InGaZnO₄ that were three times as large had mean gaps at Γ 11 ± 4% narrower in r²SCAN and 7 ± 2% in HSE06 than eight of 168 atoms (with standard errors). So the gap isn't converged in size, probably since a larger cell holds a deeper tail state. In r²SCAN those cells were 1.3 ± 0.8% denser, and their mean bonds 0.1 to 0.2% longer. For ten cells drawn at random across the films, r²SCAN in VASP (at 600 eV, with its own PAW datasets) gave gaps at Γ 1.2 to 2.7% narrower than our DFT code's, and pressures of 0.8 to 1.1 GPa, which our DFT code's stiffnesses turn into 0.8 to 1.2% more volume. With harder datasets, at 750 eV and Γ alone, one of them had −0.6 GPa.", "lab_check": "Measured amorphous oxides with Sn, Si or Mg were compared with the nearest of our films, or with a mean of two. Films with W, Al, Hf or any other added cation weren't checked, nor were any masses, edges or permittivities. Four densities, of In–Si and In–Sn oxides, were 7.2% off in r²SCAN (root mean square), and their changes by 60% of the measured ones, which misses our bars of 5 and 50%. In–Si's three were 5 to 9% too high and In–Sn's 4% too low, but they were measured in different ways. With no bar set, ours were 16 and 21% denser than an ALD Sn–Zn oxide and SnO₂ from solution. The peaks of nine In–O, Sn–O and Zn–O bond lengths were 0.8% off (root mean square), within our bar of 2%. Against six measured gaps of oxides with Sn or Mg, HSE06's were 17 to 45% too narrow (31% on average), which misses our bar of 15%, r²SCAN's 63% and TASK's 36%, while DD-RSH-CAM's were on average 18% too wide. HISS's and DD-PBE0's were 12 and 15% off, either way (root mean squares). No method gave the changes from film to film better than guessing none, though the papers' ways of reading a gap differ by about as much as their films do. A measured gap is an extrapolated onset, which leaves out the tail states that set these.", "cell": 6, "structure_in_r²SCAN": {"cube's_side_Å": 12.938, "positions_Å": ["In 7.210 3.348 5.328", "In 6.192 0.436 9.847", "In 10.772 11.221 1.093", "In 3.114 4.207 5.790", "In 9.414 5.914 6.731", "In 1.982 6.811 3.735", "In 3.491 2.732 9.166", "In 7.557 0.153 0.106", "In 7.274 4.067 8.837", "In 10.599 9.384 7.963", "In 9.287 1.867 11.055", "In 5.792 7.474 1.287", "In 5.283 9.272 10.803", "In 0.462 9.836 3.354", "In 11.780 1.423 0.598", "In 12.322 0.299 3.931", "In 5.394 6.336 7.236", "In 1.971 6.275 8.291", "In 7.945 6.327 12.356", "In 5.008 8.729 4.500", "In 2.293 1.612 12.474", "In 4.560 1.097 6.380", "In 8.025 7.479 9.267", "In 9.838 10.103 4.507", "In 3.275 5.037 0.583", "In 1.630 12.625 2.037", "In 0.932 1.460 6.759", "In 7.585 3.149 1.621", "In 10.922 12.545 6.983", "In 5.641 2.717 11.936", "In 10.507 4.979 10.167", "In 4.156 2.206 2.438", "In 0.119 6.772 1.199", "In 11.352 11.961 10.805", "In 7.431 0.009 6.633", "In 5.738 12.292 3.910", "In 8.527 11.195 9.514", "In 0.950 3.538 2.697", "In 11.453 8.881 11.629", "In 7.477 10.379 2.291", "In 8.452 6.866 3.147", "In 3.060 9.158 1.105", "In 2.029 11.573 5.712", "In 4.459 12.016 0.124", "In 10.051 2.668 7.500", "In 0.767 9.693 8.908", "In 2.664 12.471 9.333", "In 12.697 1.896 9.585", "In 1.327 11.146 11.907", "In 10.263 3.983 3.759", "Sb 8.501 9.621 12.320", "Sb 1.893 7.393 11.405", "Sb 5.252 6.082 10.587", "Sb 5.267 5.394 3.730", "Sb 9.231 0.605 3.509", "Sb 3.767 9.539 7.507", "Sb 12.763 4.770 5.688", "Sb 0.691 4.556 10.716", "Sb 12.374 7.901 5.761", "Sb 10.886 4.440 0.390", "O 3.404 0.554 1.217", "O 0.758 2.710 11.348", "O 9.539 3.972 1.794", "O 10.529 7.740 6.456", "O 5.185 4.948 8.961", "O 12.350 3.429 1.262", "O 9.533 5.090 12.066", "O 11.892 8.901 9.644", "O 11.892 1.554 7.574", "O 3.374 5.906 6.916", "O 5.571 2.859 1.092", "O 12.248 4.004 9.413", "O 2.570 3.128 1.233", "O 10.690 2.768 12.347", "O 7.319 8.889 0.781", "O 11.067 0.984 10.282", "O 7.749 2.363 12.520", "O 7.449 6.316 7.576", "O 3.520 10.025 5.644", "O 12.610 9.360 7.062", "O 2.136 10.935 0.877", "O 5.851 7.324 12.070", "O 2.291 11.010 7.785", "O 8.399 3.929 7.002", "O 12.047 5.168 11.789", "O 1.567 5.551 2.016", "O 1.899 11.294 3.679", "O 8.937 2.455 4.297", "O 4.382 10.015 12.499", "O 8.813 7.917 11.348", "O 8.639 9.291 8.588", "O 3.774 2.871 7.139", "O 7.125 10.230 11.062", "O 2.592 0.570 5.988", "O 1.168 8.334 4.926", "O 4.739 5.742 1.866", "O 9.793 6.324 8.855", "O 9.312 3.317 9.481", "O 7.014 12.082 8.482", "O 12.129 6.310 4.580", "O 5.141 8.368 6.714", "O 9.477 11.545 2.919", "O 0.211 7.827 12.402", "O 10.654 11.471 8.815", "O 3.448 6.890 10.275", "O 1.503 4.915 4.564", "O 10.589 12.848 12.764", "O 10.893 1.172 2.551", "O 6.758 4.098 3.380", "O 6.314 10.276 4.016", "O 11.691 9.143 4.316", "O 11.002 4.373 6.488", "O 9.214 0.799 7.377", "O 6.401 7.045 3.704", "O 12.224 3.551 4.191", "O 1.754 5.425 12.102", "O 3.905 3.941 3.805", "O 2.865 12.527 11.450", "O 12.276 10.724 12.322", "O 12.407 11.546 2.492", "O 4.454 10.281 9.131", "O 3.686 2.432 11.211", "O 1.267 8.296 2.198", "O 9.803 10.438 11.084", "O 7.745 12.836 4.525", "O 0.041 12.537 5.887", "O 9.151 5.558 4.568", "O 11.183 6.050 1.444", "O 2.324 8.388 8.082", "O 0.993 1.405 3.171", "O 0.674 0.464 0.259", "O 10.526 0.225 4.934", "O 4.771 1.161 4.060", "O 0.269 6.335 6.901", "O 1.008 3.530 6.608", "O 0.742 6.540 10.009", "O 4.342 0.673 8.791", "O 6.040 11.976 1.686", "O 10.213 9.193 0.417", "O 6.499 1.933 6.614", "O 6.351 2.537 9.915", "O 5.676 4.933 5.619", "O 8.758 8.876 3.291", "O 5.713 0.363 11.960", "O 7.556 6.142 1.390", "O 5.499 12.218 6.034", "O 7.223 5.539 10.516", "O 4.827 4.794 11.974", "O 8.206 0.085 10.862", "O 3.937 6.782 4.354", "O 1.619 1.352 8.805", "O 0.601 11.638 9.924", "O 8.112 1.094 1.981", "O 9.911 10.761 6.381", "O 2.103 4.364 9.373", "O 1.860 9.251 10.830", "O 8.466 11.232 0.513", "O 5.844 7.660 9.488", "O 4.574 8.773 2.378", "O 3.012 7.383 0.054"], "greatest_shear_stress_from_being_held_cubic_GPa": 0.9}, "network_in_r²SCAN": {"percent_of_atoms_by_their_number_of_bonds": {"In": {"4": 8, "5": 52, "6": 40}, "Sb": {"5": 10, "6": 90}, "O": {"2": 3, "3": 69, "4": 28}}, "bonds'_quartiles_Å": {"In–O": [2.095, 2.154, 2.221], "Sb–O": [1.961, 1.987, 2.01]}, "percent_of_linked_polyhedra_that_share": {"a corner": 73, "an edge": 27, "a face": 0}, "radius_of_a_cell's_widest_void_to_the_nuclei_Å": 2.7, "Bragg_strength": 0.14, "percent_of_crystal-like_atoms": 4, "mean_Bader_charges_e": {"In": 1.95, "Sb": 3.04, "O": -1.28}}, "edge_states_in_HSE06": {"highest_filled": {"atoms_that_it_is_spread_over": 4, "percent_on": {"In": 7, "Sb": 0, "O": 93}}, "lowest_empty": {"atoms_that_it_is_spread_over": 146, "percent_on": {"In": 39, "Sb": 6, "O": 54}}}, "warnings_on_these_values": ["permittivities: soft_polar_mode", "DD-PBE0's ε∞: coarse_field_mesh"], "values": {"gap, in eV": {"r²SCAN": 0.94, "TASK": 1.75, "HSE06": 1.86, "HISS": 2.7, "DD-PBE0": 2.55, "DD-RSH-CAM": 3.18}, "valence edge against a reference at the O atoms, in eV": {"r²SCAN": -10.13, "TASK": -10.56, "HSE06": -10.79, "HISS": -11.73, "DD-PBE0": -11.19, "DD-RSH-CAM": -11.84}, "conduction edge against a reference at the O atoms, in eV": {"r²SCAN": -9.18, "TASK": -8.81, "HSE06": -8.93, "HISS": -9.03, "DD-PBE0": -8.65, "DD-RSH-CAM": -8.66}, "electron's effective mass, in m₀": {"r²SCAN": 0.214, "TASK": 0.264, "HSE06": 0.233}, "optical permittivity ε∞": {"r²SCAN": 4.3, "DD-PBE0": 3.87}, "ions' part of the static permittivity": {"r²SCAN": 11.2}, "density, in g/cm³": {"r²SCAN": 6.56}, "mean In–O bond, in Å": {"r²SCAN": 2.168}, "mean Sb–O bond, in Å": {"r²SCAN": 1.993}, "mean number of bonds of In": {"r²SCAN": 5.32}, "mean number of bonds of Sb": {"r²SCAN": 5.9}, "mean number of bonds of O": {"r²SCAN": 3.25}}, "ageing_in_r²SCAN": {"trials": 360, "distinct_lower_forms_found,_summed_over_their_rounds": 0, "lower_forms_taken": 0, "each_cell's_fall_in_energy_eV": [0.0], "like_trials_afterwards_at_random_sites": 24, "falls_of_over_0.04_eV_in_those": []}, "note_on_the_runs": "A run of the ageing, or of its test, holds up to about 50 relaxations, of which only the longest gives the steps and atoms below. A figure in a warning there is one run's.", "run_times": ["anneals by molecular dynamics, and relaxations with a learned potential, and not DFT, 7 runs (160 atoms): 101 to 213 s each on one shared H100.", "r²SCAN relaxation of the atoms and the volume, in our DFT code (160 atoms): 204 s on 16 vCPUs (Intel Xeon).", "rough r²SCAN relaxations that age the cell, in our DFT code, 120 runs (159 to 161 atoms): 217 to 1,817 s each on 8 vCPUs (AMD EPYC, Intel Xeon).", "permittivities by perturbation theory, in r²SCAN and then DD-PBE0, in our DFT code (160 atoms): 87 s on one H100.", "single points in r²SCAN, TASK, HSE06, HISS, DD-PBE0, DD-RSH-CAM, with the search for lower states, in our DFT code (160 atoms): 203 s on one H100.", "effective masses by perturbation theory, in r²SCAN, TASK and HSE06, in our DFT code (160 atoms): 28 s on one H100.", "r²SCAN relaxations that test the cell's ageing, in our DFT code (159 atoms): 3,696 s on 16 vCPUs (Intel Xeon)."]}